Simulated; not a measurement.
{"formula": "AgAsSe3F6", "space_group": "C2/m", "property": "band gap", "method": {"name": "HSE06, without phonons or spin–orbit coupling, but for the values that name the coupling", "program": "dft", "known_error": "In our tests on 80 compounds of Cu or Ag, HSE06 missed the measured gap by 0.35 eV on average, and was usually too narrow."}, "notes": ["HSE06's band edges were sought on its k-mesh, at points where the ground state's bands lie at or near their edges, and where its own levels pointed to a narrower gap. So a place that symmetry doesn't fix is usually taken from those bands, and is only rough.", "Coordinates of k are in the reciprocal axes of the conventional cell."], "values": {"band_gap_eV": 2.74, "gap_type": "indirect, but nearly direct", "valence_top_at": "zone-boundary point k = (0, 1, 0)", "conduction_bottom_at": "near k = (0.17, 0.92, −0.12)", "least_direct_gap_eV": 2.77, "least_direct_gap_at": "zone-boundary point k = (0, 1, 0)", "band_gap_with_spin_orbit_eV": 2.71}, "structure": {"cell": {"a": 9.196, "b": 15.287, "c": 5.228, "beta": 92.59}, "sites": [["Ag", "2a", 0, 0, 0], ["Ag", "2d", 0, 0.5, 0.5], ["As", "4g", 0, 0.3244, 0], ["Se", "4i", 0.2249, 0, 0.6195], ["Se", "8j", 0.1099, 0.1184, 0.3949], ["F", "8j", 0.099, 0.3278, 0.2906], ["F", "8j", 0.1123, 0.2445, 0.8837], ["F", "8j", 0.1148, 0.4066, 0.887]], "relaxed_in": "r²SCAN+rVV10", "starting_structure": "a measured one from the Crystallography Open Database"}, "ground_state": {"method": "r²SCAN+rVV10", "program": "dft", "energy_above_hull_meV_per_atom": 0, "band_gap_eV": 1.9, "magnetic_order": "none"}, "notes_on_the_results": {"notes": ["At their nearest, the two edges' k-points lie 0.18 Å⁻¹ apart.", "The gap with spin–orbit coupling is HSE06's, less the 0.03 eV that the coupling takes from the gap in r²SCAN on this structure."]}, "run_times": {"this_property": ["HSE06 single point with band energies (22 atoms, 36 k-points, bands at 2 k-points): 53 s on 16 vCPUs (AMD EPYC).", "r²SCAN single point (22 atoms, 36 k-points): 12 s on 4 vCPUs (AMD EPYC).", "r²SCAN single point (22 atoms, 120 k-points): 12 s on 16 vCPUs (AMD EPYC).", "r²SCAN single point with band energies (22 atoms, 36 k-points, bands at 64 k-points): 11 s on 16 vCPUs (AMD EPYC).", "r²SCAN single point with band energies, 2 runs (22 atoms, 36 k-points): 15 s (bands at 6 k-points) and 15 s (bands at 10 k-points) on 4 vCPUs (AMD EPYC).", "r²SCAN+SOC single point with band energies (22 atoms, 36 k-points, with a search for the band edges over many further k-points): 21 s on 16 vCPUs (AMD EPYC).", "Together these used 29 vCPU-minutes.", "Of these, the runs added for a study of the band edges with spin–orbit coupling (methods run: r²SCAN, r²SCAN+SOC) used 15 vCPU-minutes.", "A calculation may also rest on runs that weren't added for it."]}}